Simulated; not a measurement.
{"subject": "Segregation of Cl in place of Co to the coincidence interface of Si-terminated CoSi2(111) with N-terminated wurtzite AlN(000-1)", "series": ["Guests in place of Co at the coincidence interface of Si-terminated CoSi2(111) with N-terminated wurtzite AlN(000-1), in which the guest changes", "Cl in place of Co at the interfaces of CoSi2 (fluorite), in which the other material or the faces that meet changes"], "method": "Plane-wave PAW r²SCAN, at a cutoff of 510 eV, with no spin–orbit coupling, zero-point energy or entropy. The periodic cell has 212 sites and one guest for every 1.10 nm² of the interface, 11.3 Å from its images. Its size is fixed, and its second interface, whose atoms are held, is 12.4 Å away across the CoSi2. The learned potential PET-MAD proposed forms at the interface from 51 starts. r²SCAN relaxed 6 of those forms, mostly the likeliest to be lowest. The perfect crystal, in a cell of 96 sites, was searched likewise. Throughout, the perfect crystal included, the guest replaces one Co atom. It may prefer another sort of site, which isn't compared here. A guest beside a vacancy wasn't tried, and a large one may lie lower there. Nor was it tried on the sites of the AlN or inside that, where it may lie lower. Relaxations ran to 0.015 eV/Å, looser than the program's default, on 4 k-points with a Gaussian smearing of 0.25 eV. Each energy is a single point on 25 k-points, at a smearing of 0.15 eV, with a search for lower electronic states, extrapolated to no smearing. In those the program solves a few k-points and interpolates to the rest, which isn't its default, and the search's trials take a coarser mesh. The other cells' meshes are about as dense. The other methods are such single points on r²SCAN's lowest structures, scaled to their own volume of CoSi2: PBEsol (480 eV, lengths × 0.9993) and RPBE (480 eV, lengths × 1.0144). Neighbours are an element's atoms up to 1.25 times as far as its nearest. A segregation energy is a form's energy less that of the guest's lowest form in the perfect crystal, so a negative one means that the interface binds it. The perfect crystal's lowest form was also relaxed in r²SCAN in a cell of 324 sites. That changes its lowest energy by -0.15 eV in r²SCAN, and the segregation energies count from there. PBEsol and RPBE take r²SCAN's change. Whether the guest would dissolve or precipitate isn't tested.", "known_errors": "In our tests on 6 cases at interfaces, twice the area moved the lowest segregation energy by 0.04 eV on average (8% of the mean size, and at most 0.11 eV), and the change in the work of separation by 0.07 eV on average (8% of the mean size, and at most 0.18 eV). Harder searches on other potentials found a form over 0.05 eV lower, in the bulk or at the interface, in none of 20 random cases, and on the faces in 4 of 20. None of those tests had a compound wire or SiO2. ", "lab_check": "Too few measurements could be compared to pass or fail our segregation energies at interfaces. Against the only one, a loosely measured enthalpy at Al's interface with Al₂O₃, r²SCAN bound the guest too weakly, by 57% of the measured size.", "clean_interface": {"method": "r²SCAN", "surface_cells_of_wire_and_partner": [9, 13], "angle_between_their_shortest_lattice_vectors_deg": 13.9, "wire_strain_percent": 0, "partner_principal_strains_percent": [0.7, 0.7], "wire_thickness_A": 12.4, "partner_thickness_A": 10.2, "wire_atoms_in_a_full_layer": 27, "wire_atoms_added_at_the_interface": 0, "wires_outer_layers": [{"atoms": 27, "spacing_from_the_partners_first_layer_A": 2.49}], "pairs_across_the_interface": {"Co-Al": {"shortest_A": 2.85, "within_2.96_A": {"pairs_per_nm2": 0.9, "mean_A": 2.85}}, "Co-N": {"shortest_A": 2.1, "within_2.36_A": {"pairs_per_nm2": 2.7, "mean_A": 2.16}}, "Si-Al": {"shortest_A": 2.71, "within_2.78_A": {"pairs_per_nm2": 5.4, "mean_A": 2.74}}, "Si-N": {"shortest_A": 1.81, "within_2.18_A": {"pairs_per_nm2": 9.1, "mean_A": 1.85}}}, "a_layer_of_the_wire": "It has 3 planes, over which its values are means. The outermost plane is 1.77 Å from the partner's first layer.", "work_of_separation_J_m2": 3.28, "work_of_adhesion_against_a_perfect_face_J_m2": 3.28, "work_of_parting_one_layer_within_the_wire_J_m2": 2.78, "found_by": "learned potentials' searches over translations and the number of the wire's formula units, with the lowest forms relaxed in r²SCAN. The orientation and termination were chosen, and the interface was kept sharp."}, "doubts": ["Some of these results are doubtful; see the notes after them."], "in_the_perfect_crystal": [{"form": "in place of Co", "r²SCAN": {"site_without_the_guest": {"neighbours": "8 Si at a mean 2.30 Å", "Voronoi_volume_A3": 10.6}, "guest_to_neighbours_A": {"Si": [2.61, 2.61, 2.61, 2.61, 2.61, 2.61, 2.61, 2.61]}, "guest_Voronoi_volume_A3": 15.4, "largest_move_of_the_host_A": 0.31, "guest_Bader_charge_e": -0.88}}], "at_the_interface": [{"form": "in place of Co, 1.4 Å from the plane", "such_places_per_nm2": 0.91, "r²SCAN": {"site_without_the_guest": {"neighbours": "1 N at a mean 2.19 Å, 7 Si at a mean 2.49 Å and 3 Al at a mean 3.24 Å", "Voronoi_volume_A3": 12.5}, "guest_off_that_site_A": 0.76, "guest_to_neighbours_A": {"Si": [2.27, 2.32], "N": [2.84, 3.17, 3.45]}, "guest_Voronoi_volume_A3": 18.0, "largest_move_of_the_host_A": 0.92, "guest_Bader_charge_e": -0.85, "segregation_energy_eV": -1.66}}, {"form": "in place of Co, 1.2 Å from the plane", "such_places_per_nm2": 0.91, "r²SCAN": {"site_without_the_guest": {"neighbours": "1 N at a mean 2.10 Å and 7 Si at a mean 2.49 Å", "Voronoi_volume_A3": 12.3}, "guest_off_that_site_A": 0.7, "guest_to_neighbours_A": {"Si": [2.12, 2.28], "N": [2.73, 3.11]}, "guest_Voronoi_volume_A3": 17.8, "largest_move_of_the_host_A": 0.75, "guest_Bader_charge_e": -0.91, "segregation_energy_eV": -1.13}}, {"form": "in place of Co, 2.7 Å from the plane (the roomiest site)", "such_places_per_nm2": 0.91, "r²SCAN": {"site_without_the_guest": {"neighbours": "7 Si at a mean 2.34 Å and 4 Co at a mean 3.34 Å", "Voronoi_volume_A3": 12.7}, "guest_off_that_site_A": 1.41, "guest_to_neighbours_A": {"Si": [2.19, 2.4], "Co": [2.19, 2.34]}, "guest_Voronoi_volume_A3": 16.0, "largest_move_of_the_host_A": 0.54, "guest_Bader_charge_e": -0.81, "segregation_energy_eV": -0.94}}, {"form": "in place of Co, 1.1 Å from the plane", "such_places_per_nm2": 0.91, "r²SCAN": {"site_without_the_guest": {"neighbours": "1 N at a mean 2.18 Å, 7 Si at a mean 2.41 Å and 3 Al at a mean 3.20 Å", "Voronoi_volume_A3": 11.3}, "guest_off_that_site_A": 0.54, "guest_to_neighbours_A": {"Si": [2.36, 2.38, 2.57, 2.58], "N": [2.78, 3.05, 3.24], "Al": [2.91]}, "guest_Voronoi_volume_A3": 16.4, "largest_move_of_the_host_A": 0.57, "guest_Bader_charge_e": -0.87, "segregation_energy_eV": -0.93}}, {"form": "in place of Co, 1.5 Å from the plane", "such_places_per_nm2": 0.91, "r²SCAN": {"site_without_the_guest": {"neighbours": "7 Si at a mean 2.28 Å", "Voronoi_volume_A3": 11.5}, "guest_off_that_site_A": 1.0, "guest_to_neighbours_A": {"Si": [2.17, 2.24, 2.66, 2.67], "Al": [2.79], "N": [2.91, 2.93, 3.04]}, "guest_Voronoi_volume_A3": 15.3, "largest_move_of_the_host_A": 0.73, "guest_Bader_charge_e": -0.99, "segregation_energy_eV": -0.47}}, {"form": "in place of Co, 1.4 Å from the plane (the tightest site)", "such_places_per_nm2": 0.91, "r²SCAN": {"site_without_the_guest": {"neighbours": "7 Si at a mean 2.25 Å and 2 Co at a mean 3.28 Å", "Voronoi_volume_A3": 11.1}, "guest_off_that_site_A": 0.96, "guest_to_neighbours_A": {"Si": [2.33, 2.39, 2.46, 2.76], "Al": [2.7], "N": [2.85, 2.98, 2.99]}, "guest_Voronoi_volume_A3": 16.6, "largest_move_of_the_host_A": 1.13, "guest_Bader_charge_e": -0.91, "segregation_energy_eV": -0.31}}], "lowest_form": {"segregation_energy_eV": {"r²SCAN": -1.66, "PBEsol": -1.32, "RPBE": -1.63}, "agreement": "The methods agree on the sign. In r²SCAN, PBEsol and RPBE the interface binds the guest. They span 0.34 eV, or 20% of the largest."}, "cohesion": {"method": "The cell is parted between its two materials by 13 Å of vacuum, with a dipole correction, and relaxed. The change in the work of separation is the guest's energy on the faces less that in its lowest form at the interface (Rice and Wang's measure), so a positive one strengthens it and a negative one embrittles it. This is ideal brittle parting, with no plasticity, and it matters only as far as the guest gathers there. r²SCAN relaxed 3 of the potential's forms on the faces. The two materials stay joined at the cell's second interface.", "lab_check": "This sort missed its lab check, of the sign of a guest's effect on adhesion. With the guest in the lowest form that counted on either face, r²SCAN (in some cases r²SCAN+rVV10) had the right sign in 12 of 13 cases where it lowers a measured adhesion, and in 6 of 11 where it raises one (3 of 11 before we found values on oxides' faces unsound, and stopped counting them). With the guest kept on the wire's face those were 9 of 13 and 9 of 11. Most of the measurements are loose, and a bare face can be far more reactive than a real one.", "doubts": ["Some of these results are doubtful; see the notes after them."], "with_the_guest_on_the_face_of_the_wire": {"form": "1.8 Å beyond the outermost plane of the face of CoSi2, with one Co site left empty 2.7 Å away", "r²SCAN": {"site_without_the_guest": {"neighbours": "7 Si at a mean 2.29 Å"}, "guest_off_that_site_A": 2.74, "guest_to_neighbours_A": {"Si": [2.09]}, "largest_move_of_the_host_A": 0.16, "guest_Bader_charge_e": -0.77, "change_in_work_function_eV": 0.01, "segregation_energy_eV": -3.99}, "change_in_work_of_separation_eV_per_guest": {"r²SCAN": -2.33, "PBEsol": -2.24, "RPBE": -2.14}, "at_this_coverage": {"r²SCAN": {"J_m2": -0.34, "percent_of_the_clean_work": -10.3}}, "agreement": "The methods agree on the sign. In r²SCAN, PBEsol and RPBE it lowers the work of this parting, which may not be the easiest. They span 0.19 eV, or 8% of the largest."}, "with_the_guest_on_the_face_of_the_other_material": "No form there counted, so there's no value, though that parting may be the easier one.", "notes_on_the_results": {"doubts": ["In r²SCAN, PBEsol and RPBE, on the faces, the cell without the guest is magnetic, and the guest can change its moments.", "The clean CoSi2 parts more easily within itself, so this isn't where the joint would break, and its own atoms may also gain by staying on the other face."]}}, "structure": {"about": "The lowest form at the interface, relaxed in r²SCAN, in Å, from the guest outwards. The interface is normal to z.", "cell": [[11.276, 0.0, 0.0], [-5.638, 9.765, 0.0], [-1.147, 0.171, 22.609]], "atoms": "Cl 0.00 0.00 0.00; Si 1.93 0.49 -1.10; Si -1.39 1.78 0.50; N 0.39 -0.79 2.70; Si -0.20 -0.50 -2.80; Si -2.74 0.43 -1.08; Si 0.26 -2.86 -0.91; Si -2.68 -1.53 0.28; Al -1.33 -0.30 2.86; N -1.68 1.49 2.24; Co 2.14 2.55 -0.01; Si 0.17 3.29 -0.73; Al 1.62 0.54 2.92; Si 2.18 -2.57 0.43; N 1.27 2.26 2.28; Si 3.40 0.73 0.69; N -2.65 -1.52 2.12; Co 1.67 0.56 -3.31; Co 3.66 -1.06 -0.64; Al 0.73 -2.53 2.90; Co -2.06 0.50 -3.31; Al -0.41 2.78 2.84; Co -3.01 2.60 -0.54; Co -1.94 -3.49 -0.63; Si 1.85 2.66 -2.45; Co -0.17 -2.66 -3.17; N 3.41 0.11 2.35; Si -2.03 2.67 -2.57; N 2.46 -2.92 2.22; Si -0.19 1.67 -4.12; N -0.48 -3.92 2.26; Si 3.55 -0.53 -2.82; Si -0.41 -4.56 0.54; Si -1.66 4.44 0.36; Si 1.68 -1.62 -4.18; Co -0.10 3.74 -3.04; Co -4.72 -0.69 -0.72; Al -2.24 -3.32 2.70; Si -4.66 1.19 0.55; Al -3.43 1.99 2.93; Si -3.96 -0.62 -2.88; Si -2.04 -1.63 -4.22; N -1.44 -0.27 4.75; Si 1.72 -3.83 -2.67; Al 3.78 -1.70 2.80; Co 1.97 -4.61 -0.55; N -1.13 4.48 2.18; Si 3.71 -3.32 -1.19; Al 2.56 3.44 2.82; N 1.71 0.53 4.81; Si 4.98 0.80 -1.05; Si -2.10 -3.80 -2.81; Al 0.37 -0.79 5.16; Al -4.39 -1.03 2.75; N -4.72 0.77 2.32; N -0.49 2.74 4.73; N 0.80 -2.62 4.79; Co 3.56 -2.67 -3.35; Si 3.58 1.65 -4.13; Si -4.44 3.55 0.74; Al -1.78 1.48 5.34; Si 5.42 -2.27 0.35; Si -3.93 1.65 -4.09; Si 1.69 0.58 -5.64; Al 1.25 2.26 5.34; N -4.03 3.71 2.47; Si -2.06 0.58 -5.63; N -2.23 -3.30 4.63; Al -2.69 -1.56 5.28; Al 2.86 -4.71 2.87; Si -0.18 -2.69 -5.61; N -3.50 1.97 4.79; Co -3.93 3.76 -3.11; N 3.82 -1.77 4.70; N 5.51 -2.26 2.17; Si -0.14 -4.87 -4.07; Al 3.42 -0.02 5.36; Co 5.45 0.57 -3.24; N 2.55 3.50 4.75; N -4.41 -1.06 4.66; Si 1.72 4.79 -4.12; Al -0.52 -3.80 5.37; Si -2.04 4.82 -4.05; Al 2.53 -3.03 5.35; Co -0.19 1.66 -6.45; Si -0.17 3.80 -5.56; Co 1.67 -1.59 -6.47; Si -5.82 2.76 -2.51; Co -2.02 -1.58 -6.50; Al -0.94 4.49 5.31; Si 5.43 -1.60 -4.20; Co -6.56 2.61 0.47; Co 5.64 -4.28 -0.69; N 0.38 -0.79 7.12; Si 3.56 -2.67 -5.67; Al -4.80 0.69 5.35; Si -0.18 -0.49 -7.22; Al -6.49 1.28 2.95; Si 5.50 -3.78 -2.86; N 2.96 -4.77 4.75; Co 3.57 1.65 -6.39; N -1.79 1.46 7.21; Al -3.96 3.72 5.38; Si 3.58 3.81 -5.60; Al 5.92 -4.06 2.71; N 1.24 2.24 7.23; Co -3.95 1.67 -6.36; Al -5.75 4.18 3.06; Si -3.94 3.81 -5.50; N -2.67 -1.58 7.16; Al -1.35 -0.32 7.68; Si 5.45 0.59 -5.61; Si 1.71 2.73 -7.19; Si 7.26 -2.84 -1.28; Si -2.07 2.75 -7.17; Al 1.66 0.46 7.76; N -6.97 2.97 2.46; Co -0.17 -4.85 -6.33; Al 5.56 -2.30 5.27; N 3.42 -0.05 7.24; Si 3.57 -0.50 -7.20; N -6.52 1.20 4.82; N -0.50 -3.80 7.25; Al 0.80 -2.52 7.78; Si -3.94 -0.48 -7.20; N 2.55 -3.04 7.24; Si 1.69 -3.78 -7.15; Al -0.50 2.70 7.79; Si -2.06 -3.79 -7.16; N -0.93 4.47 7.21; Co 5.44 -1.57 -6.43; N 5.98 -4.05 4.63; Co 7.34 -2.73 -3.57; N -5.71 4.21 4.89; Si -7.63 3.93 -1.02; N -4.82 0.68 7.23; Co 3.57 -4.88 -6.31; Al -2.22 -3.31 7.80; Al -3.53 1.93 7.81; Al 3.86 -1.79 7.80; Si -0.17 1.68 -8.74; Al 2.54 3.46 7.84; Si 7.59 -4.79 0.35; Al -4.37 -1.07 7.78; Si 1.67 -1.58 -8.75; N -3.96 3.70 7.26; Si -2.06 -1.54 -8.76; Co -7.66 3.78 -3.29; N 7.68 -4.56 2.16; Al -7.02 2.95 5.39; N 5.59 -2.31 7.18; Si 3.59 1.67 -8.62; Si -5.82 2.75 -7.15; Al 2.97 -4.80 7.81; Si -3.95 1.72 -8.62; N -1.35 -0.33 9.55; Si 5.44 -3.78 -7.10; Si 7.35 -2.67 -5.80; N 1.66 0.48 9.68; Si -0.22 -4.85 -8.59; Co -0.19 -0.49 -9.96; N 0.82 -2.50 9.69; N -0.54 2.66 9.68; Co 1.75 2.72 -9.56; Co -2.08 2.79 -9.51; Co 3.58 -0.48 -9.54; Si 1.73 0.60 -10.08; Al -6.56 1.20 7.85; Al 0.33 -0.76 10.27; Si -2.09 0.64 -10.07; Co 1.61 -3.79 -9.49; Co -3.95 -0.40 -9.56; Si 5.46 -1.55 -8.66; Al 7.74 -4.54 5.28; Si -0.21 -2.71 -10.06; Co -2.08 -3.76 -9.50; Si 3.54 -4.82 -8.59; N -2.18 -3.32 9.69; N -3.54 1.89 9.70; Al -1.80 1.35 10.26; N -7.00 2.95 7.27; Al -5.70 4.20 7.85; N 3.89 -1.80 9.68; N 2.55 3.45 9.74; Al 6.02 -4.07 7.78; N -4.33 -1.11 9.67; Al 1.19 2.24 10.35; Si -0.17 3.87 -9.96; Al -2.57 -1.55 10.27; Al 3.36 -0.08 10.33; Co 7.34 -4.89 -6.38; Si 3.56 -2.69 -9.96; Al 2.56 -3.04 10.25; Al -0.41 -3.79 10.35; Al -0.94 4.43 10.24; N 2.96 -4.80 9.69; Si 3.60 3.85 -9.99; Si 5.43 0.62 -10.00; Si -3.96 3.83 -9.98; Al -4.83 0.59 10.36; Co 5.44 -3.75 -9.35; Co -5.83 2.77 -9.53; N 7.75 -4.55 7.19; Al -3.91 3.65 10.34; N -6.55 1.18 9.74; Al -3.50 -4.52 10.33; Al 5.61 -2.34 10.25; N -5.68 4.19 9.76; N 6.03 -4.10 9.68; Si 7.33 -4.86 -8.63; Si 7.30 -2.65 -9.96; Al -6.99 2.94 10.46"}, "notes_on_the_results": {"doubts": ["A form that counts at the interface moves three or more of the host's atoms by over 0.6 Å in this narrow cell, so its energy may depend on the coverage. "]}, "run_times": ["relaxations with the learned potential PET-MAD, which propose the guest's sites, 3 runs (96 to 212 atoms): 46 to 558 s each on 16 vCPUs (AMD EPYC, Intel Xeon).", "r²SCAN relaxation, 16 runs (96 to 212 atoms): 48 to 746 s each on 8 vCPUs (AMD EPYC, Intel Xeon).", "r²SCAN single point, with a search for lower electronic states, in the DFT code, 4 runs (96 atoms): 340 to 477 s each on 8 vCPUs (AMD EPYC).", "PBEsol stresses of the perfect crystal, for its lattice, in the DFT code (3 atoms): 6 s on 16 vCPUs (AMD EPYC).", "PBEsol single point, with a search for lower electronic states, in the DFT code, 2 runs (96 atoms): 275 to 633 s each on 8 vCPUs (AMD EPYC, Intel Xeon).", "RPBE stresses of the perfect crystal, for its lattice, in the DFT code (3 atoms): 6 s on 16 vCPUs (AMD EPYC).", "RPBE single point, with a search for lower electronic states, in the DFT code, 2 runs (96 atoms): 217 to 225 s each on 8 vCPUs (AMD EPYC).", "r²SCAN single point, with a search for lower electronic states, in the DFT code, 6 runs (212 atoms): 1,098 to 5,043 s each on 16 vCPUs (AMD EPYC, Intel Xeon).", "r²SCAN single point, with a search for lower electronic states, in the DFT code, in which at least one calculation stopped for want of memory (212 atoms): 1,025 s on 16 vCPUs (Intel Xeon).", "r²SCAN single point, with a search for lower electronic states, in the DFT code (212 atoms): 791 s on 32 vCPUs (Intel Xeon).", "PBEsol single point, with a search for lower electronic states, in the DFT code, 2 runs (212 atoms): 24 to 117 s each on one H100.", "PBEsol single point, with a search for lower electronic states, in the DFT code (212 atoms): 445 s on 16 vCPUs (AMD EPYC).", "RPBE single point, with a search for lower electronic states, in the DFT code, 2 runs (212 atoms): 31 to 82 s each on one H100.", "RPBE single point, with a search for lower electronic states, in the DFT code, 2 runs (212 atoms): 35 to 84 s each on one H200.", "r²SCAN relaxation (212 atoms): 1,210 s on 16 vCPUs (AMD EPYC).", "r²SCAN relaxation, 5 runs (212 to 324 atoms): 11 to 48 s each on one H100.", "r²SCAN single point, with a search for lower electronic states, in the DFT code (212 atoms): 40 s on one H200.", "r²SCAN single point, with a search for lower electronic states, in the DFT code, 3 runs (212 to 324 atoms): 81 to 146 s each on one H100.", "PBEsol single point, with a search for lower electronic states, in the DFT code (212 atoms): 91 s on one H200."]}